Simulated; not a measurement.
{"formula": "Fe5CoAl6", "space_group": "P2/m", "property": "surface energy and work function", "of": {"face": "(0 1 1)", "termination": "half a plane of Co, with Al at 0.33 Å beneath it as cut"}, "method": {"name": "r²SCAN on a slab", "program": "dft", "known_error": "In our r²SCAN tests on four faces of Fe and Ni, work functions were 0.25 to 1.0 eV too low, and Fe's mean surface energy matched measurement; other magnets' are untested."}, "notes": ["The slab was started in the crystal's magnetic order, and no other was tried at the face.", "The surface stress is rough: in our test on one face of a metal, it went from 0.8 to 1.9 N/m with the mesh and the thickness.", "The moments are sizes, for each element's outermost atoms, however deep those lie. Each is within a sphere whose radius is about 0.4 of its atom's shortest bond, so a change in that bond at the face changes the value by that alone.", "The cut leaves half of one plane on each side, and a face that ends in a whole plane can have very different values.", "The slab is bare and stoichiometric. A learned potential (PET-OMat) chose its cut and starting positions, from which r²SCAN relaxed it. A reconstruction may have been missed, and no other thickness was tried.", "The remaining notes are on the crystal's structure and ground state.", "r²SCAN puts the magnetic metals Cr, Fe and Co too low in energy beside many of their compounds, so one that has been made can seem unstable, most of all where that element is among its competing phases.", "r²SCAN can give a metal moments that are too large, or that the real one lacks, and can choose the wrong order."], "caution": "The crystal's structure or ground state is in some doubt; see the notes after the results.", "values": {"surface_energy_J_per_m2": 2.27, "work_function_eV": 4.41, "tensile_surface_stress_averaged_over_directions_N_per_m": 0.9, "outer_atoms_move_out_from_slab_middle_A": {"Co": -0.4}, "moment_within_spheres_of_topmost_atoms_μB": {"Fe": 2.75}, "their_moment_within_spheres_in_the_crystal_μB": {"Fe": 2.22}}, "structure": {"cell": {"a": 4.063, "b": 5.989, "c": 6.256, "beta": 103.55}, "sites": [["Fe", "1a", 0, 0, 0], ["Fe", "2m", 0.3486, 0, 0.6621], ["Fe", "2n", 0.3534, 0.5, 0.6525], ["Co", "1b", 0, 0.5, 0], ["Al", "2j", 0.5, 0.2604, 0], ["Al", "4o", 0.146, 0.253, 0.3243]], "relaxed_in": "r²SCAN", "starting_structure": "a calculated one from the Alexandria database", "slab": {"atoms": 72, "thickness_A": 12.8, "surface_cell": {"a": 8.13, "b": 8.92, "gamma": 106.9}}}, "ground_state": {"method": "r²SCAN", "program": "dft", "energy_above_hull_meV_per_atom": 48, "magnetic_order": "antiferromagnetic", "kind_of_order_is_decided_in_this_method": false}, "notes_on_the_results": {"notes": ["The cut breaks 28.8 Fe–Al (2.49 to 2.57 Å), 14.4 Al–Al (2.75 to 2.92 Å), 11.5 Co–Al (2.47 to 2.49 Å), 8.6 Fe–Fe (2.61 to 3.00 Å) and 2.9 Fe–Co (2.87 Å) bonds per nm², for the two new faces together.", "Another cut of this face gives 2.21 J/m², as the mean of its two sides.", "Another cut of this face gives 2.22 J/m², as the mean of its two sides.", "The remaining notes are on the crystal's structure and ground state.", "The crystal's relaxation began in space group Cmmm with 12 atoms in the primitive cell, and didn't keep that symmetry.", "Another structure of this formula, one from Alexandria in space group Cmmm, lies 22 meV per atom below the crystal.", "The magnetic order is undecided, since a last start reached a state below the one that is given, and no other orders were tried there.", "Relaxed from the opposed order's symmetrised structure and larger moments, the crystal reaches a state with parallel spins that lies 3.0 meV per Fe below the state that is given."]}, "run_times": {"this_property": ["The learned potential PET-OMat, first guess at the structure, which DFT may not use (24 atoms): 9 s on 4 vCPUs (AMD EPYC).", "The learned potential PET-OMat, screening and relaxations of candidate slabs, 4 runs: from 68 s (at most 96 atoms, 1 face) to 6.3 min (at most 96 atoms, 11 faces) on 16 vCPUs (AMD EPYC), summing to 11 min.", "r²SCAN relaxation in a fixed cell, 5 runs (spin-polarised, cell with vacuum): from 1.9 min (48 atoms, 30 k-points, 7 steps) to 12 min (72 atoms, 25 k-points, 7 steps) on 16 vCPUs (AMD EPYC), summing to 33 min.", "r²SCAN single point, 8 runs (spin-polarised): from 57 s (24 atoms, 693 k-points) to 7.6 min (72 atoms, 49 k-points, cell with vacuum) on 16 vCPUs (AMD EPYC), summing to 28 min.", "Together these used 19 vCPU-hours.", "These runs were for 5 cuts of its faces together."]}}